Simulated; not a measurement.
{"property": "capture of carriers at a defect's level", "host": "α-Al₂O₃", "formula": "Al2O3", "space_group": "R-3c", "defect": "Zn on a site of Al next to Zr on a site of Al", "symbol": "Zn_Al–Zr_Al", "level": "(+1/0)", "method": "Every value is calculated by DFT, and not measured, in our plane-wave PAW DFT code. Each is under its method's name: the screened hybrid HSE06; DD-r²SCAN, which is r²SCAN with a share of 1/ε∞ = 0.322 of unscreened exact exchange; the middle-range hybrid HISS; or plain r²SCAN, whose gap is too narrow. The cell has 190 sites, on r²SCAN's lattice, with one mean-value k-point and smooth cutoffs centred on 510 eV (HSE06 and HISS) and 540 eV (DD-r²SCAN and r²SCAN). Each charge's start came from a search of many sites, shapes and spins in r²SCAN and HSE06, on an earlier build. HSE06 relaxed those starts. To find two states that a downhill path joins, one charge's structure is then given the other charge and relaxed. Each method relaxed both states at those spins, and followed each along the line through the minima, with closed shells kept unpolarised. Lower electronic states were searched for at both minima's structures, and not at the other points. The points take a looser SCF tolerance than the default, which moved a test's energy by under 0.2 meV. Where the carrier leaves its orbital on the defect, the difference of the two curves is extended as a straight line. Levels have Kumagai and Oba's correction (Phys. Rev. B 89, 195205), and count from that method's own band edges. The ions beyond the cell are added, as a second vibration that a point charge displaces, to the relaxation energies, Huang–Rhys factors, light, barriers and cross-sections. Cross-sections follow Alkauskas, Yan and Van de Walle (Phys. Rev. B 90, 075202), on each method's anharmonic curves. All take HSE06's electron–phonon coupling with the bands within 26 meV of the edge, uncorrected for the cell's charge, and a point charge's Sommerfeld factor at HSE06's harmonic mean mass. That analysis is by our own code. There is no spin–orbit coupling, dispersion term, vibrational entropy or narrowing of the gap by vibrations.", "lab_check": {"result": "This kind missed most of the marks that were set before it was compared with measurements. Only its levels passed. The figures are HSE06's, mostly for Si, Ge and GaN, and no gate oxide or silicon nitride was checked.", "levels": "Passed in HSE06 and DD-r²SCAN, and missed in the other two. 55 of 57 were found, and missed by 0.13 eV on average (10% of the gap), and by up to 0.67. DD-r²SCAN's missed by 0.13, HISS's by 0.18 and r²SCAN's by 0.28. Differences within a host missed by 0.14 eV, which is 90% of their mean size, though those over 0.2 eV had the right sign in 93% of pairs. The only three in oxides (Ga₂O₃ and ZnO) were all about 0.4 eV too shallow (34 to 71% of their depth). HSE06's gaps of GaN and AlN are 8% too narrow, and the other hybrids' 5 to 16% too wide. Oxides' gaps may be further off.", "relaxation_energies": "Missed. 20 were too large by 0.17 eV on average (53% of the measured mean), as an offset and not a factor, and the other hybrids' were larger still. In GaN about 0.07 eV of that comes from how the measured ones are defined. Changes within a host were good to 28%, and those over 0.1 eV had the right sign in 96% of pairs. Ten phonon energies were 37% too low, largely as they leave out the ions beyond the cell.", "light": "Missed. All 16 energies were too low, by 0.45 eV on average (17%; DD-r²SCAN's missed by 12% and HISS's by 11%) and by up to 1.3 in ZnO, though changes over 0.2 eV within a host all had the right sign. Ten widths in GaN were within 11% on average, but their order was unreliable.", "cross_sections": "Missed badly. 30 of 44 got a value. The 16 that release under three times their relaxation energy were off by a median factor of 10, and by up to 10⁵. The other 14 were off by a median factor of about 6,000, and by up to 10¹⁰ or more, nearly all too low, as were all 7 at attractive centres.", "barriers": "Missed. The cross-sections' own had a value for only 11, which missed by 0.02 eV on average, or as much as their size. Of the 16 classical barriers on the curves, 8 were under 0.1 eV, and the rest were 0.12 to 2.3 eV. So a high barrier or a small cross-section here doesn't show that the real capture is slow."}, "known_error": "A random sample, of 69 levels of 25 defects, was repeated in HSE06 in a cell about twice as large, at one k-point. In gaps over 2 eV the levels moved by 0.3% of the gap on average, the relaxation energies by 1.5% of their mean and the barriers by 5% of theirs. In narrower gaps those were 1.3%, 7% and 27%, the last mostly in a few cases. Cross-sections typically moved under twofold, but at worst by over 10⁵ (in Ge). By the later, fuller set of those repeats, about one in nine distances between the minima, and one in seven Huang–Rhys factors, moved by 10% or more. Searching 26 crossings in all coordinates changed their barriers by about 20% of their mean, and lowered 5 by over 0.1 eV. In a small cell, VASP's HSE06 repeated 172 sums of the two relaxation energies to 0.3% of their mean in the wider gaps, and to 0.5% in the narrower. In one more it ended in another electronic state, and was 55% higher. A barrier that rests on an extended curve is rough. Searching 61 defects again, with three times the random moves, found a lower state at 7 of their 183 stable charges (4%).", "definitions": "Q is the mass-weighted distance along the straight line from the higher charge's minimum (x = 0) to the lower's (x = 1). A charge's relaxation energy is its energy at the other's structure above its own minimum. Its phonon energy is from the cell's curvature along Q about that minimum, and its Huang–Rhys factor counts the phonons in its relaxation. A barrier on the curves is the least classical energy at which the two states meet, with the carrier at its band's edge. Tunnelling or a crossing off the line can make a real activation energy far lower, and a repulsive centre's field adds to it. Marcus's is (released − λ)²/4λ, for the mean relaxation energy λ, where the two are within twofold. A capture is inverted if it releases more than the final charge's relaxation energy. Light's energies are vertical ones, between the level and that band's edge. They're given where they lie in the gap and both charges keep the carrier on the defect, and don't show that it glows. A width is at half height, for a Gaussian. It takes one vibration along the line for all those in the cell, and so is narrower than they would give wherever soft and stiff ones both take part. A cross-section is for direct capture by many phonons alone, into one final structure, and is the coefficient over √(3kT/m), with the density-of-states mass. It leaves out capture through excited or hydrogen-like states, other vibrations, Auger capture and light, so a real one can be far larger. The carrier is taken to be in its band, though many oxides trap holes by themselves. A host's atom between the sites, with an empty site beside it, has sometimes just swung aside by about 1 Å, with its bonds whole. A small v is a vacancy.", "notes_with_values_in_HSE06_unless_they_name_another_method": ["Some of these results are doubtful; see the notes after them."], "band_gap_eV": {"HSE06": 8.11, "DD-r²SCAN": 10.15, "HISS": 9.45, "r²SCAN": 7.15}, "level_above_valence_band_eV": {"HSE06": 0.66, "DD-r²SCAN": 1.66, "HISS": 1.13, "r²SCAN": 0.24}, "distance_between_the_minima_u½Å": {"HSE06": 1.63, "DD-r²SCAN": 1.93, "HISS": 1.9, "r²SCAN": 1.23}, "longest_move_of_an_atom_Å": {"HSE06": 0.16, "DD-r²SCAN": 0.15, "HISS": 0.15, "r²SCAN": 0.09}, "part_of_each_relaxation_energy_from_ions_beyond_the_cell_eV": 0.39, "states": [{"charge": 1, "net_spin_μB": 1, "structure_in_HSE06": "One Zr lies on a 6-fold site of Al, with 6 O at 1.96 to 2.19 Å. One Zn lies on a 6-fold site of Al, with 6 O at 1.88 to 2.42 Å. Those two atoms are 2.86 Å apart.", "relaxation_is_a_rough_one_from_an_extended_curve_in": "r²SCAN", "relaxation_energy_eV": {"HSE06": 0.92, "DD-r²SCAN": 1.33, "HISS": 1.28, "r²SCAN": 0.64}, "phonon_energy_meV": {"HSE06": 48, "DD-r²SCAN": 50, "HISS": 50, "r²SCAN": 40}, "Huang_Rhys_factor": {"HSE06": 14.0, "DD-r²SCAN": 23.0, "HISS": 21.0, "r²SCAN": 9.8}}, {"charge": 0, "net_spin_μB": 0, "structure_in_HSE06": "One Zr lies on a 6-fold site of Al, with 6 O at 1.94 to 2.19 Å. One Zn lies on a 6-fold site of Al, with 6 O at 1.89 to 2.26 Å. Those two atoms are 2.88 Å apart.", "relaxation_energy_eV": {"HSE06": 1.43, "DD-r²SCAN": 1.67, "HISS": 1.66, "r²SCAN": 0.76}, "phonon_energy_meV": {"HSE06": 58, "DD-r²SCAN": 55, "HISS": 56, "r²SCAN": 45}, "Huang_Rhys_factor": {"HSE06": 22.0, "DD-r²SCAN": 27.0, "HISS": 26.0, "r²SCAN": 12.0}}], "electron_capture": {"reaction": "Zn_Al–Zr_Al(+1) + e⁻ → Zn_Al–Zr_Al(0)", "centre": "attractive", "energy_released_eV": {"HSE06": 7.45, "DD-r²SCAN": 8.49, "HISS": 8.31, "r²SCAN": 6.91}, "barrier_on_the_curves_eV": {"HSE06": "over 2.5", "DD-r²SCAN": "over 2.5", "HISS": "over 2.5", "r²SCAN": "over 2.5"}, "Marcus's_barrier_eV": {"HSE06": "over 2.5", "DD-r²SCAN": "over 2.5", "HISS": "over 2.5", "r²SCAN": "over 2.5"}, "emitted_light_eV": {"HSE06": 6.02, "DD-r²SCAN": 6.82, "HISS": 6.65, "r²SCAN": 6.14}, "its_width_at_0_K_eV": {"HSE06": 0.79, "DD-r²SCAN": 0.79, "HISS": 0.79, "r²SCAN": 0.59}, "absorbed_light_that_frees_the_carrier_eV": {"DD-r²SCAN": 9.82}, "doubts_on_the_cross_section": "In HSE06 the capture releases over three times its relaxation energy, where one vibration gives far too little, and other routes usually take over. An attractive centre often captures much faster through its hydrogen-like states.", "direct_multiphonon_cross_section_at_300_K_cm²": {"HSE06": "under 1e-24", "DD-r²SCAN": "under 1e-24", "HISS": "under 1e-24", "r²SCAN": "under 1e-24"}, "in_HSE06": {"coupling_eV_per_u½Å": 0.031, "coupling_taken_at": "Zn_Al–Zr_Al(0)", "Sommerfeld_factor_at_300_K": 10.0}}, "hole_capture": {"reaction": "Zn_Al–Zr_Al(0) + h⁺ → Zn_Al–Zr_Al(+1)", "centre": "neutral", "energy_released_eV": {"HSE06": 0.66, "DD-r²SCAN": 1.66, "HISS": 1.13, "r²SCAN": 0.24}, "barrier_rests_on_an_extended_curve_in": "DD-r²SCAN", "barrier_on_the_curves_eV": {"HSE06": 0.03, "DD-r²SCAN": 0.03, "HISS": 0.01, "r²SCAN": 0.07}, "Marcus's_barrier_eV": {"HSE06": 0.06, "DD-r²SCAN": 0.0, "HISS": 0.02, "r²SCAN": 0.07}, "emitted_light_eV": {"DD-r²SCAN": 0.33}, "absorbed_light_that_frees_the_carrier_eV": {"HSE06": 2.1, "DD-r²SCAN": 3.33, "HISS": 2.79, "r²SCAN": 1.01}, "direct_multiphonon_cross_section_at_300_K_cm²": {"HSE06": 5.7e-15, "DD-r²SCAN": 6.1e-15, "HISS": 1e-14, "r²SCAN": 8.8e-16}, "its_range_among_the_hybrids_in_decades": 0.2, "in_HSE06": {"coupling_eV_per_u½Å": 0.033, "coupling_taken_at": "Zn_Al–Zr_Al(+1)", "Sommerfeld_factor_at_300_K": 1.0, "coefficient_at_300_K_cm³_per_s": 4.5e-08, "cross_section_cm²": {"150 K": 8.2e-15, "450 K": 4.5e-15}, "its_activation_energy_near_300_K_eV": -0.01}}, "agreement_between_methods": {"the_level_lies": {"in the gap's lower half": "HSE06, DD-r²SCAN, HISS and r²SCAN"}, "the_lower_barrier_on_the_curves_is": {"the hole's": "HSE06, DD-r²SCAN, HISS and r²SCAN"}, "the_electron's_capture_is": {"inverted": "HSE06, DD-r²SCAN, HISS and r²SCAN"}, "the_hole's_capture_is": {"not inverted": "HSE06, HISS and r²SCAN", "inverted": "DD-r²SCAN"}, "range_of_λ_among_the_hybrids_as_percent_of_its_mean": 24}, "atoms_in_HSE06": {"orbital_that_takes_the_carrier": "By Löwdin's projections at x = 0.5 and one k-point, which can make like atoms differ, it has 52% on O10 (mostly p) and 15% on O12 (mostly p), and 5% on the half of the atoms that is furthest from the defect.", "bonds_and_near_distances_that_change_most_Å_from_+1_to_0": ["O10–Zn1 2.416 → 2.176", "O10–O12 2.41 → 2.65", "O10–Al2 2.021 → 1.915", "O11–Al1 1.912 → 2.014", "O10–Al1 1.933 → 1.833", "Al4–O12 2.041 → 1.950", "Al3–O13 1.866 → 1.954"], "columns": "atom | place at x = 0, in Å from the defect's middle | move to x = 1, in Å | moments at x = 0 and 1, in μB | Bader charges likewise", "nearest_atoms": ["Zr1 | 1.17 -0.69 -0.45 | 0.00 0.02 0.02 | 0.00 0.00 | 2.71 2.71", "Zn1 | -1.17 0.69 0.45 | -0.06 0.02 -0.06 | 0.03 0.00 | 1.37 1.37", "O1 | -1.97 2.29 1.03 | 0.01 0.03 0.04 | 0.01 0.00 | -1.61 -1.63", "O2 | -2.16 -0.83 1.03 | 0.01 -0.01 0.02 | 0.01 0.00 | -1.61 -1.63", "O3 | 0.62 0.56 1.13 | -0.02 0.00 0.01 | 0.01 0.00 | -1.53 -1.54", "O4 | -0.61 -0.63 -1.26 | 0.04 -0.05 -0.02 | 0.01 0.00 | -1.52 -1.53", "O5 | 2.23 0.81 -1.18 | 0.01 0.00 0.00 | 0.00 0.00 | -1.59 -1.60", "O6 | 2.05 -2.32 -1.18 | -0.01 0.01 0.00 | 0.00 0.00 | -1.59 -1.60", "O7 | 0.50 -2.04 1.06 | 0.01 0.00 0.01 | 0.00 0.00 | -1.63 -1.64", "O8 | 2.77 -0.70 1.05 | 0.01 0.00 0.01 | 0.00 0.00 | -1.65 -1.65", "O9 | -0.44 1.93 -1.22 | 0.05 0.02 0.01 | 0.02 0.00 | -1.65 -1.67", "O10 | -2.80 0.62 -1.34 | 0.12 0.04 0.11 | 0.62 0.00 | -1.14 -1.67", "Al1 | -3.57 -0.79 -0.26 | 0.06 0.08 -0.06 | 0.01 0.00 | 2.59 2.59", "Al2 | -1.16 0.68 -2.51 | -0.04 -0.01 0.07 | 0.01 0.00 | 2.59 2.59", "Al3 | -3.59 2.15 -2.04 | 0.05 -0.10 0.04 | 0.01 0.00 | 2.59 2.59", "O11 | -4.29 -2.01 1.02 | 0.00 0.01 -0.01 | 0.00 0.00 | -1.72 -1.72", "O12 | -4.23 0.76 -3.27 | -0.04 0.03 -0.07 | 0.18 0.00 | -1.58 -1.73", "O13 | -4.25 3.32 -3.33 | 0.00 -0.02 0.01 | 0.00 0.00 | -1.73 -1.73", "Al4 | -3.49 2.05 -4.67 | -0.03 -0.02 0.03 | 0.00 0.00 | 2.59 2.59"]}, "curves_in_HSE06": {"columns": "x | Q in u½Å | the cell's energy in eV above its own minimum, of Zn_Al–Zr_Al(+1) | of Zn_Al–Zr_Al(0). Brackets mark a point that the curve leaves out, as one charge's electrons are changing their state there or before it, and a dash one that wasn't obtained.", "points": ["-1.73 | -2.82 | 2.611 | 7.629", "-1.29 | -2.11 | 1.409 | 5.358", "-0.86 | -1.41 | 0.613 | 3.557", "-0.45 | -0.74 | 0.162 | 2.171", "0.00 | 0.00 | 0.000 | 1.038", "0.25 | 0.41 | 0.044 | 0.587", "0.50 | 0.82 | 0.164 | 0.263", "0.75 | 1.22 | 0.334 | 0.066", "1.00 | 1.63 | 0.520 | 0.000", "1.36 | 2.23 | (0.792) | 0.144", "1.74 | 2.84 | – | 0.608", "2.11 | 3.45 | – | 1.412", "2.49 | 4.07 | – | 2.619"]}, "host_crystal": {"primitive_cell_Å": ["-4.7596 0.0000 0.0000", "2.3798 -4.1219 0.0000", "-2.3798 1.3740 4.3321"], "supercell_matrix": [[-2, -3, -1], [0, 2, -1], [3, 0, -1]], "nearest_image_Å": 12.7, "means_over_directions_in_r²SCAN": {"optical_permittivity": 3.1, "static_permittivity": 10.1, "mean_longitudinal_optical_phonon_meV": 108}, "masses_of_one_band_and_valley_in_HSE06": {"electron": {"density_of_states": 0.38, "harmonic_mean": 0.38}, "hole": {"density_of_states": 2.1, "harmonic_mean": 0.9}}}, "notes_on_the_results": {"notes_with_values_in_HSE06_unless_they_name_another_method": ["This Zn_Al–Zr_Al(0) lies 0.08 eV above the lowest that was found at that charge, and so is metastable. The level between the two charges' lowest states is at 0.58 eV from the valence band's edge."]}, "run_times": ["HSE06 relaxation and search for lower electronic states in our DFT code, 4 runs (190 atoms): 18 to 42 s each on one H100.", "HSE06 in our DFT code: both charges' relaxations, the points of both curves, and the searches for lower electronic states (190 atoms): 157 s on one H100.", "HSE06 relaxation of the perfect supercell, and band edges in the primitive cell, in our DFT code (190 atoms): 22 s on one H200.", "HSE06 electron–phonon couplings with the band edges in our DFT code (190 atoms): 108 s on one H100.", "DD-r²SCAN in our DFT code: both charges' relaxations, the points of both curves, and the searches for lower electronic states (190 atoms): 247 s on one H100.", "DD-r²SCAN relaxation of the perfect supercell, and band edges in the primitive cell, in our DFT code (190 atoms): 14 s on one H200.", "HISS in our DFT code: both charges' relaxations, the points of both curves, and the searches for lower electronic states (190 atoms): 194 s on one H100.", "HISS relaxation of the perfect supercell, and band edges in the primitive cell, in our DFT code (190 atoms): 28 s on one H200.", "r²SCAN in our DFT code: both charges' relaxations, the points of both curves, and the searches for lower electronic states (190 atoms): 632 s on 32 vCPUs (Intel Xeon 6975P-C).", "r²SCAN relaxation of the perfect supercell, and band edges in the primitive cell, in our DFT code (190 atoms): 12 s on 32 vCPUs (AMD EPYC)."]}